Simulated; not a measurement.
{"formula": "TiRuRhAl", "space_group": "F-43m", "property": "Seebeck coefficient against doping and temperature", "of": {"carriers": "electrons"}, "method": {"name": "Boltzmann equation at a constant relaxation time, on r²SCAN's bands with spin–orbit coupling", "program": "The DFT code and BoltzTraP2 26.3.1", "known_error": "In our tests on six undoped semimetals at 300 K, it had the wrong sign in four, and missed the measured coefficients by 9 to 177 μV/K. In later tests with the DFT code on ScAs and WSi₂, whose bands overlap by over 1 eV, it had the right signs, and missed their small coefficients by up to 7 μV/K. In our tests on 18 doped crystals with gaps under 1 eV in r²SCAN, it missed 76 measured coefficients by 24 μV/K in the median, and nine in ten by under 100."}, "notes": ["BoltzTraP2 interpolated the bands from 194 k-points that symmetry leaves distinct, and misses further points near the edges by about 2 meV.", "In an intermetallic compound of a transition metal, HSE06 can make the gap far too wide.", "Each mass is that of one parabolic band with as many electrons and the same conductivity or Seebeck coefficient. Those are of the electrons alone, and count the undoped crystal's own among them.", "While one sign of carrier conducts, the coefficient depends on how the relaxation time changes with energy, and not on its length. The second set of values has scattering in proportion to the density of states, which in doped crystals missed measurements by more, nearly always falling short, and sometimes had the wrong sign.", "Doping only moves the Fermi level in the static crystal's bands, which is crude at 10²¹ per cm³. Phonon drag and polarons are left out, and whether the crystal can be so doped or so heated isn't calculated.", "The remaining notes are on the crystal's structure and ground state.", "In an intermetallic compound, boride, carbide or silicide of a transition metal, the gap in r²SCAN can be too wide as well as too narrow."], "caution": "Some of these results are doubtful; see the notes after them.", "structure": {"cell": {"a": 6.048}, "sites": [["Ti", "4a", 0, 0, 0], ["Ru", "4c", 0.25, 0.25, 0.25], ["Rh", "4d", 0.75, 0.75, 0.75], ["Al", "4b", 0.5, 0.5, 0.5]], "relaxed_in": "r²SCAN", "starting_structure": "a calculated one from the Alexandria database"}, "values": {"net_doping_per_cm3": [1e+18, 1e+19, 1e+20, 1e+21], "seebeck_coefficient_microvolt_per_K": {"300 K": [-59, -156, -216, -55], "600 K": [-23, -42, -165, -105], "900 K": [-1, -8, -74, -136]}, "seebeck_coefficient_with_scattering_by_density_of_states_microvolt_per_K": {"300 K": [103, 99, -85, -29], "600 K": [96, 95, 60, -51], "900 K": [90, 90, 84, -26]}, "conductivity_over_relaxation_time_1e18_per_ohm_m_s": {"300 K": [1.8, 2.0, 8.1, 65], "600 K": [7.8, 7.8, 10, 57], "900 K": [16, 16, 17, 50]}, "undoped_seebeck_coefficient_microvolt_per_K": {"300 K": -47, "600 K": -21, "900 K": 0}, "undoped_seebeck_coefficient_with_scattering_by_density_of_states_microvolt_per_K": {"300 K": 103, "600 K": 96, "900 K": 90}, "undoped_conductivity_over_relaxation_time_1e18_per_ohm_m_s": {"300 K": 1.8, "600 K": 7.8, "900 K": 16}, "undoped_carriers_of_each_sign_per_cm3": {"300 K": 9.3e+18, "600 K": 4.5e+19, "900 K": 1.1e+20}, "fermi_level_above_the_conduction_band_bottom_eV": {"300 K": [-0.06, -0.05, 0.0, 0.13], "600 K": [-0.1, -0.09, -0.05, 0.11], "900 K": [-0.13, -0.13, -0.09, 0.08]}, "conductivity_mass_in_electron_masses": {"300 K": [0.35, 0.35, 0.36, 0.43], "600 K": [0.41, 0.41, 0.42, 0.5], "900 K": [0.5, 0.5, 0.51, 0.59]}, "seebeck_mass_in_electron_masses": {"300 K": [2.7, 2.6, 2.6, 1.9], "600 K": [2.2, 2.2, 2.2, 1.9], "900 K": [2.1, 2.1, 2.1, 2.0]}, "highest_power_factor_over_relaxation_time_1e10_W_per_m_K2_s": {"300 K": 44, "600 K": 72, "900 K": 92}, "doping_at_that_power_factor_per_cm3": {"300 K": 2e+20, "600 K": 5e+20, "900 K": 1e+21}, "seebeck_coefficient_at_that_power_factor_microvolt_per_K": {"300 K": -158, "600 K": -147, "900 K": -136}, "gap_of_these_bands_eV": 0.04}, "ground_state": {"method": "r²SCAN", "program": "dft", "energy_above_hull_meV_per_atom": 0, "magnetic_order": "none"}, "notes_on_the_results": {"notes": ["The undoped crystal's own electrons and holes change the coefficient by 10 μV/K or more up to 10¹⁹ per cm³ at 300 K, up to 10²⁰ at 600 K and up to 10²¹ at 900 K, and the second set's often at heavier doping and lower temperature too. Those values hang on the gap, and on giving electrons and holes the same relaxation time. HSE06 gives these bands a gap of 0.45 eV.", "The bands have a gap of 0.04 eV, against a gap of 0.08 eV without spin–orbit coupling. A narrow gap or an overlap can change much with the method, and these results with it.", "Within 0.3 eV of their bottom, the conduction bands have minima at a point near k = (0.63, 0, 0) (6 valleys). Here k is in the reciprocal axes of the conventional cell. Valleys with a barrier of under 15 meV between them count as one.", "The undoped values hang on the gap, and the coefficient above all on the assumption that electrons and holes have the same relaxation time. At 300 and 600 K the two sets disagree even in its sign, so the bands alone don't settle it.", "The highest power factor is sought among the dopings of 10¹⁷ to 10²¹ per cm³ that give the coefficient the carriers' own sign, and leave the Fermi level within 0.5 eV of the gap. At 900 K it is still rising at one of those limits."]}, "run_times": {"this_property": ["r²SCAN+SOC single point with band energies, 4 runs (4 atoms, 1,024 k-points): from 9 s (bands at 35 k-points) to 28 s (bands at 72 k-points) on 4 vCPUs, summing to 64 s.", "BoltzTraP2, band interpolation and Boltzmann transport (4 atoms, 12 bands, 194 irreducible k-points): 26 s on 4 vCPUs (AMD EPYC).", "BoltzTraP2, band interpolation and search for valleys (4 atoms, 12 bands, 194 irreducible k-points): 35 s on 4 vCPUs (AMD EPYC).", "Together these used 8.3 vCPU-minutes."]}}